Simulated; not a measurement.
{"formula": "Y2PdSi3", "space_group": "Fmmm", "property": "surface energy and work function", "of": {"face": "(1 1 1)", "termination": "2 Si, with 2 Y at 0.43 Å beneath it as cut"}, "method": {"name": "r²SCAN on a slab", "program": "dft", "known_error": "In our r²SCAN tests, work functions were 0.2 eV too low on average and up to 0.7 (37 faces of 16 crystals), and five elements' mean surface energies within 21% of measurement; compounds' are untested."}, "notes": ["The surface stress is rough: in our test on one face of a metal, it went from 0.8 to 1.9 N/m with the mesh and the thickness.", "The cut breaks 22.8 Y–Si (3.07 to 3.12 Å), 4.6 Si–Si (2.34 Å) and 4.6 Y–Pd (3.11 Å) bonds per nm², for the two new faces together.", "The slab is bare and stoichiometric. A learned potential (PET-OMat) chose its cut and starting positions, from which r²SCAN relaxed it. A reconstruction may have been missed, and no other thickness was tried."], "structure": {"cell": {"a": 8.179, "b": 8.123, "c": 14.066}, "sites": [["Y", "8f", 0.25, 0.25, 0.25], ["Y", "8g", 0.2446, 0, 0], ["Pd", "8i", 0, 0, 0.3331], ["Si", "8i", 0, 0, 0.1658], ["Si", "16m", 0, 0.2505, 0.0831]], "relaxed_in": "r²SCAN", "starting_structure": "a calculated one from the Alexandria database", "slab": {"atoms": 24, "thickness_A": 10.7, "surface_cell": {"a": 5.76, "b": 8.12, "gamma": 69.4}}}, "values": {"surface_energy_J_per_m2": 1.22, "work_function_eV": 4.0, "tensile_surface_stress_averaged_over_directions_N_per_m": 1.2, "outer_atoms_move_out_from_slab_middle_A": {"Si": -0.13}}, "ground_state": {"method": "r²SCAN", "program": "dft", "energy_above_hull_meV_per_atom": 0, "magnetic_order": "none"}, "run_times": {"this_property": ["The learned potential PET-OMat, first guess at the structure, which DFT may not use (12 atoms): 12 s on 4 vCPUs (AMD EPYC).", "The learned potential PET-OMat, screening and relaxations of candidate slabs, 3 runs (at most 112 atoms): from 42 s (1 face) to 3.4 min (13 faces) on 16 vCPUs, summing to 4.8 min.", "r²SCAN relaxation in a fixed cell, 6 runs (cell with vacuum): from 36 s (48 atoms, 25 k-points, 5 steps) to 2.0 min (36 atoms, 25 k-points, 7 steps) on 16 vCPUs (Intel Xeon), summing to 6.7 min.", "r²SCAN single point, 10 runs: from 26 s (12 atoms, 784 k-points) to 86 s (36 atoms, 49 k-points, cell with vacuum) on 16 vCPUs (Intel Xeon), summing to 9.6 min.", "Together these used 5.6 vCPU-hours.", "These runs were for 6 cuts of its faces together."]}}